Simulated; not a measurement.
{"formula": "BaRh4Ge6", "space_group": "I-42m", "property": "orbital make-up of the electronic states", "method": {"name": "r²SCAN, with Löwdin's projections of the states", "program": "our DFT code", "known_error": "In our tests on 61 crystals, our DFT code and VASP agreed within 0.05 eV on a centre and 1 point on a share nine times in ten, but another choice of orbitals often changes a share by 10 to 60% of itself, and typically moves a centre by 0.1 eV, or by 0.3 for an early metal's d and 0.7 for a metal's p."}, "notes": ["Our DFT code projects the states on free atoms' orbitals, made orthogonal by Löwdin's method, and our own script averages over energy, so counts and shares are approximate.", "A shell's centre is the mean energy of the middle 80% of its filled states, over all its element's atoms, and its marks are the means around their 10% and 90% points. Its count includes its share of the bonds, so a formally empty shell has one too.", "Energies are from the Fermi level, and states are counted down to −12 eV, or −17 for Ba 5p, Ge 4s and Ge 4p. A shell may have gaps between its marks, so its centre is a mean and needn't be a level. Weight in a distant band can pull a mark far out, and the centre too.", "Densities of states are of both spins, and are converged to about 5%, except beside narrow peaks and in dips. Those at the Fermi level are averaged over about 0.1 eV, so beside a steep edge they take in its tail.", "The rest of the states lies in shells that aren't named, such as most elements' outer s, or in no orbital, as between the atoms. Most metals' empty p shells aren't projected on, so their neighbours' counts and shares take in part of that weight.", "The empty d shell of Ba is projected on for the shares, and not for the counts.", "The d shell of Ba is wide enough to take in part of the neighbours' states, so its weight at the Fermi level can be too high.", "These states are calculated without spin–orbit coupling, which would split Ba 5p."], "structure": {"cell": {"a": 6.717, "c": 8.968}, "sites": [["Ba", "2a", 0, 0, 0], ["Rh", "8i", 0.1711, 0.1711, 0.4074], ["Ge", "4c", 0, 0.5, 0], ["Ge", "8i", 0.1791, 0.1791, 0.6901]], "relaxed_in": "r²SCAN", "starting_structure": "a calculated one from the Open Quantum Materials Database"}, "values": {"filled_shells": {"Ba 5p": {"electrons_per_atom": 5.9, "centre_eV": -13.05, "lower_mark_eV": -13.3, "upper_mark_eV": -10.0}, "Rh 4d": {"electrons_per_atom": 8.4, "centre_eV": -3.19, "lower_mark_eV": -5.6, "upper_mark_eV": -1.6}, "Ge 4s": {"electrons_per_atom": 1.5, "centre_eV": -8.84, "lower_mark_eV": -10.8, "upper_mark_eV": -3.8}, "Ge 4p": {"electrons_per_atom": 2.6, "centre_eV": -3.43, "lower_mark_eV": -7.4, "upper_mark_eV": -0.9}}, "states_at_the_fermi_level_per_eV_per_atom": 0.26, "mean_states_per_eV_per_atom_in_ranges_from_the_fermi_level": {"−1.5 to 0 eV": 0.37, "−0.3 to 0 eV": 0.24, "0 to 0.3 eV": 0.31, "0 to 1.5 eV": 0.46}, "shares_at_the_fermi_level_percent": {"Ge 4p": 45, "Rh 4d": 43, "Ba 5d": 6, "Ge 4s": 4, "the rest": 3}, "states_at_the_fermi_level_per_eV_per_atom_of_its_element": {"Ba 5d": 0.17, "Rh 4d": 0.31, "Ge 4s": 0.017, "Ge 4p": 0.21}}, "ground_state": {"method": "r²SCAN", "program": "our DFT code", "energy_above_hull_meV_per_atom": 76, "magnetic_order": "none"}, "notes_on_the_results": {"notes": ["Within 1.5 eV of the Fermi level the density of states, per eV and atom and averaged over about 0.1 eV, is highest (0.70) at the lower end of that range. Within 1.5 eV of the Fermi level it is lowest (0.24) at −0.10 eV."]}, "run_times": {"this_property": ["Our DFT code, r²SCAN single point with density of states, 2 runs (11 atoms, 8×8×8 k-mesh, 14×14×14 k-mesh for the density of states): 42 to 45 s each on 16 vCPUs (AMD EPYC).", "Of these, the runs added for the analysis of the shells (methods run: r²SCAN) used 11 vCPU-minutes.", "Of these, the runs added for the analysis of the Fermi level (methods run: r²SCAN) used 12 vCPU-minutes.", "A calculation may also rest on runs that weren't added for it."]}}